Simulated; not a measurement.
{"formula": "WCrNiIr", "space_group": "Pmmm", "property": "magnetic ground state among collinear orders", "method": {"name": "r²SCAN", "program": "dft", "known_error": "On metals of V to Ni other than oxides and halides in our tests, it told rightly whether a magnet has a net moment or is an antiferromagnet in 82 of 96, made strong magnets' net moments 14% too large on average, and gave moments to 13 of 22 that have no magnetic order. Its competing phases and elements may have used any of our builds. Put on one zero, their energies agreed within 0.13 meV per atom in nine of ten, but about one magnetic run in fifty ended in another state."}, "notes": ["The moments are spins alone, and a site's is that within a sphere whose radius is about 0.4 of its atom's shortest bond.", "The values with spin–orbit coupling rest on a further run, with no atom moved and the spins started along c. All the others leave it out.", "Moments that are too large can reverse the polarisation's sign, as they do in iron.", "r²SCAN puts the magnetic metals Cr, Fe and Co too low in energy beside many of their compounds, so one that has been made can seem unstable, most of all where that element is among its competing phases.", "In our tests r²SCAN made most magnetic metals' net moments too large, a few by over half. A weak moment can be several times too large, and even a large one may not be real."], "caution": "Some of these results are doubtful; see the notes after them.", "values": {"magnetic_order": "ferromagnetic", "kind_of_order_is_decided_in_this_method": true, "net_moment_μB_per_formula_unit": 1.01, "magnetisation_T": 0.22, "site_moments_μB": {"W": -0.4, "Cr": 1.69, "Ni": -0.2, "Ir": -0.05}, "spin_polarisation_at_fermi_level_percent": -10, "with_spin_orbit": {"sizes_of_spin_moments_μB": {"W": 0.39, "Cr": 1.66, "Ni": 0.19}, "net_spin_moment_μB_per_formula_unit": 1.0}, "without_it_on_the_same_k_points": {"sizes_of_spin_moments_μB": {"W": 0.41, "Cr": 1.68, "Ni": 0.2}, "net_spin_moment_μB_per_formula_unit": 0.99}, "list_of_orders": [{"order": "parallel spins", "energy_meV_per_magnetic_atom": 0}, {"order": "spins opposed in none of the Cr–Cr pairs at 3.70 Å and half at 3.83 Å", "energy_meV_per_magnetic_atom": 45}, {"order": "spins opposed in none of the Cr–Cr pairs at 3.70 Å and all at 3.83 Å (1.3 μB on Cr)", "energy_meV_per_magnetic_atom": 63}, {"order": "spins opposed in all of the Cr–Cr pairs at 3.70 Å and none at 3.83 Å", "energy_meV_per_magnetic_atom": 77}]}, "structure": {"cell": {"a": 3.696, "b": 3.699, "c": 3.834}, "sites": [["W", "1a", 0, 0, 0], ["Cr", "1f", 0.5, 0.5, 0], ["Ni", "1d", 0.5, 0, 0.5], ["Ir", "1g", 0, 0.5, 0.5]], "relaxed_in": "r²SCAN", "starting_structure": "a calculated one from the Alexandria database"}, "ground_state": {"method": "r²SCAN", "program": "dft", "energy_above_hull_meV_per_atom": 101}, "notes_on_the_results": {"notes": ["By their coarse meshes of k-points, the list's energies can be several meV off.", "The polarisation is averaged over about 0.1 eV, and is negative since it favours the minority spin.", "The opposed moments on W are too small to count in the order's name, and over 0.5 μB they would make it ferrimagnetic.", "This is the lowest state found from 15 collinear starts. The list's distances and energies, per Cr, are from rougher runs with fewer k-points, on the structure relaxed from parallel spins. With the two compared states relaxed and with the full k-points, the best other state of short period (spins opposed in none of the pairs at 3.70 Å and all at 3.83 Å) lies 58 meV per Cr higher. An order that turns over less often, as with two layers up and two down, or unevenly, as with one spin in four, lies closer to parallel spins, at +45 meV per Cr in the rougher runs, but isn't counted as the best other state. The list leaves out further states, from +80 up."]}}